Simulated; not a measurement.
{"formula": "FePO4", "space_group": "P6_422", "property": "orbital make-up of the electronic states", "method": {"name": "r²SCAN+U (U = 2.5 eV on Fe), with Löwdin's projections of the states", "program": "our DFT code", "known_error": "In our tests on eleven compounds of Cr to Ni, VASP's U, which acts on other orbitals than our DFT code's, gave the d states 1 to 9 points more of the valence edge, in one made the lowest empty state another band's, and moved the d states' centre up by up to 0.4 eV and the anion's p down by up to 0.6 in the five where those were compared, while another choice of orbitals often changes a share by 10 to 60% of itself."}, "notes": ["Our DFT code projects the states on free atoms' orbitals, made orthogonal by Löwdin's method, and our own script averages over energy, so counts and shares are approximate.", "A shell's centre is the mean energy of the middle 80% of its filled states, over all its element's atoms, and its marks are the means around their 10% and 90% points. Its count includes its share of the bonds, so a formally empty shell has one too.", "What a shell has below the lowest energy that is counted, as in the 2s bands of N, O and F, is left out, so its count can be short.", "Energies are from the valence-band top, and states are counted down to −12 eV. A shell may have gaps between its marks, so its centre is a mean and needn't be a level. Weight in a distant band can pull a mark far out, and the centre too.", "The U lowers the filled states of the shell that it acts on and raises the empty ones, so these figures depend on its size.", "The shares of the highest filled and the lowest empty state are means over any states that are degenerate with them. Those within 0.3 eV can differ, since a flatter band nearby can outweigh that state.", "The rest of the states lies in shells that aren't named, such as most elements' outer s, or in no orbital, as between the atoms. Most metals' empty p shells aren't projected on, so their neighbours' counts and shares take in part of that weight.", "The remaining notes are on the crystal's structure and ground state.", "A real form can lie above another if it is made at high pressure or temperature. DFT can also misrank two forms, as r²SCAN puts rutile above anatase, and hcp Co above bcc.", "In our tests on oxides, the gap in r²SCAN with a U missed measured ones by 0.5 eV on average, and was about as often too wide as too narrow.", "r²SCAN+U can choose the wrong magnetic order, or give one to a crystal that really has none."], "caution": "The crystal's structure or ground state is in some doubt; see the notes after the results.", "structure": {"cell": {"a": 5.327, "c": 11.759}, "sites": [["Fe", "3c", 0.5, 0, 0], ["P", "3d", 0.5, 0, 0.5], ["O", "12k", 0.1867, 0.4225, 0.7589]], "relaxed_in": "r²SCAN+U (U = 2.5 eV on Fe)", "starting_structure": "a calculated one from the Materials Project"}, "values": {"filled_shells": {"Fe 3d": {"electrons_per_atom": 5.7, "centre_eV": -5.28, "lower_mark_eV": -7.7, "upper_mark_eV": -1.6}, "P 3p": {"electrons_per_atom": 1.0, "centre_eV": -5.04, "lower_mark_eV": -7.1, "upper_mark_eV": -2.3}, "O 2p": {"electrons_per_atom": 5.1, "centre_eV": -2.79, "lower_mark_eV": -7.0, "upper_mark_eV": -0.4}}, "shares_within_0.3_eV_of_the_valence_band_top_percent": {"O 2p": 92, "Fe 3d": 7, "the rest": 1}, "shares_within_0.3_eV_of_the_conduction_band_bottom_percent": {"Fe 3d": 86, "O 2p": 11, "P 3p": 1, "the rest": 2}, "shares_of_the_highest_filled_state_percent": {"O 2p": 94, "Fe 3d": 5, "the rest": 1}, "shares_of_the_lowest_empty_state_percent": {"Fe 3d": 87, "O 2p": 10, "P 3p": 2, "the rest": 1}}, "ground_state": {"method": "r²SCAN+U", "program": "our DFT code", "energy_above_hull_meV_per_atom": 39, "magnetic_order": "antiferromagnetic"}, "notes_on_the_results": {"notes": ["The remaining notes are on the crystal's structure and ground state.", "The crystal lies 39 meV per atom above another structure of this formula, one from the Materials Project in space group P-1.", "Another structure of this formula, a measured one (COD 1518115) in space group P3_121, lies 23 meV per atom below the crystal."]}, "run_times": {"this_property": ["Our DFT code, r²SCAN+U single point with density of states (36 atoms, 108 k-points, 432-point k-mesh for the density of states, spin-polarised): 90 s on 16 vCPUs (AMD EPYC)."]}}